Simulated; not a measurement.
{"formula": "LiPtF5", "space_group": "C2/c", "property": "relaxed structure and formation energy", "method": {"name": "r²SCAN", "program": "our DFT code", "known_error": "On oxides and halides in our tests, it missed measured formation enthalpies by 0.07 eV per atom and volumes by 1% on average. Its competing phases and elements may have used any of our builds. Put on one zero, their energies agreed within 0.13 meV per atom in nine of ten, but about one magnetic run in fifty ended in another state."}, "notes": ["A learned potential took the relaxation's first steps, and DFT finished it. No distortion of lower symmetry was looked for, except any that an order of spins or orbitals brings, so the crystal may be unstable against one.", "The values with spin–orbit coupling rest on a further run, with no atom moved. All the others leave it out. In our tests on six compounds, our DFT code and VASP differed by 0.01 eV per atom on average in the coupling's effect on the formation energy.", "The hull is built from a list of measured and predicted phases of these elements, in the same method. Most of those were relaxed by a learned potential and then loosely by DFT, which in a few left the potential's cell as it was.", "In our tests the cohesive energies of 22 transition metals missed by 0.4 eV per atom on average, and a compound carries its elements' errors in proportion.", "A label such as F1 counts that element's sites, in the structure's order.", "The formation energy is relative to bcc Li, fcc Pt and F₂ molecules.", "Our list of phases has no other structure of this formula, so none was compared."], "caution": "Some of these results are doubtful; see the notes after them.", "values": {"formation_energy_eV_per_atom": -1.981, "energy_above_hull_meV_per_atom": 44, "cohesive_energy_eV_per_atom": 3.65, "band_gap_eV": 1.09, "gap_is_direct": true, "least_direct_gap_eV": 1.09, "density_g_per_cm3": 5.27, "volume_Å3_per_atom": 13.36, "magnetic_order": "none", "formation_energy_with_spin_orbit_eV_per_atom": -2.004, "band_gap_with_spin_orbit_eV": 1.11, "least_direct_gap_with_spin_orbit_eV": 1.11, "dimensions_of_bonding": 3, "is_polar": false, "nearest_neighbours_Å": {"Li–F": 1.85, "Pt–F": 1.93}, "neighbours": {"Li": "4 F (2 at 1.85 and 2 at 1.86 Å) [LiF₄ tetrahedron, angles 99 to 118°]", "Pt": "6 F (4 at 1.93 and 2 at 1.97 Å) [PtF₆ octahedron, angles 83 to 97°]", "F1": "2 Pt at 1.97 Å (137° apart)", "F2": "1 Li at 1.85 Å and 1 Pt at 1.93 Å", "F3": "1 Li at 1.86 Å and 1 Pt at 1.93 Å"}, "shortest_distances_of_other_pairs_Å": {"Li–Pt": 3.52, "Pt–Pt": 3.67, "Li–Li": 3.89}, "lowest_mixture_of_other_formulas": [{"formula": "Li2PtF6", "space_group": "P4_2/mnm", "share_of_atoms": 0.643, "formation_energy_eV_per_atom": -2.35, "structure_is_from": "the Materials Project"}, {"formula": "PtF4", "space_group": "Fdd2", "share_of_atoms": 0.357, "formation_energy_eV_per_atom": -1.44, "structure_is_from": "the Materials Project"}], "energy_above_that_mixture_meV_per_atom": 44}, "structure": {"cell": {"a": 7.782, "b": 7.367, "c": 7.337, "beta": 117.21}, "sites": [["Li", "4e", 0, 0.4119, 0.25], ["Pt", "4a", 0, 0, 0], ["F", "4e", 0, 0.9013, 0.25], ["F", "8f", 0.0492, 0.2497, 0.4598], ["F", "8f", 0.2262, 0.4516, 0.8489]], "relaxed_in": "r²SCAN", "before_relaxation": {"source": "a calculated one from the Alexandria database", "space_group": "C2/c", "cell": {"a": 7.944, "b": 7.489, "c": 7.474, "beta": 117.2}, "sites": [["Li", "4e", 0, 0.4119, 0.25], ["Pt", "4a", 0, 0, 0], ["F", "4e", 0, 0.9026, 0.25], ["F", "8f", 0.0489, 0.2499, 0.4615], ["F", "8f", 0.2273, 0.4519, 0.8501]]}}, "notes_on_the_results": {"notes": ["Through its 4 F, Li shares corners with 4 Pt. Through its 6 F, Pt shares corners with 4 Li and 2 Pt (Pt–F–Pt 137°).", "The relaxed crystal is itself among the listed phases, one from Alexandria.", "No moments survive from a start with parallel spins.", "The band gap is direct, at the zone-boundary point k = (0, 1, 0). Here k is in the reciprocal axes of the conventional cell.", "In our tests on compounds of Rh, Ir, Pd, Pt or Au with oxygen or a halogen, so narrow a gap in r²SCAN was typically 45 to 65% narrower than HSE06's, which may itself be too wide."]}, "run_times": {"relaxation_and_ground_state": ["The learned potential PET-MAD, first guess at the structure, which DFT may not use (14 atoms): 12 s on 4 vCPUs (AMD EPYC).", "Our DFT code, r²SCAN single point, 2 runs (14 atoms): 6 s (32 k-points) and 11 s (45 k-points, spin-polarised) on 4 vCPUs (Intel Xeon).", "Our DFT code, r²SCAN single point (14 atoms, 243 k-points): 4 s on 16 vCPUs (AMD EPYC).", "Our DFT code, r²SCAN relaxation (14 atoms, 45 k-points, 6 steps): 13 s on 4 vCPUs (Intel Xeon).", "Our DFT code, r²SCAN single point with band energies (14 atoms, 45 k-points, bands at 109 k-points): 4 s on 16 vCPUs (AMD EPYC).", "Our DFT code, r²SCAN single point with band energies (14 atoms, 45 k-points, bands at 29 k-points): 10 s on 4 vCPUs (Intel Xeon).", "Our DFT code, r²SCAN+SOC single point with band energies (14 atoms, 32 k-points, bands at 12 k-points): 4 s on 16 vCPUs (AMD EPYC).", "Together these used 6.7 vCPU-minutes."]}}